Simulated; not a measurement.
{"formula": "Nb14RhPd", "space_group": "Cmmm", "property": "plasma frequency and Fermi velocity", "method": {"name": "r²SCAN", "program": "The DFT code and BoltzTraP2 26.3.1", "known_error": "In our tests on 28 metals, its plasma frequencies missed the measured ones by 13% in the median and were mostly too high, most of all in the magnets Fe and FeSn, at 1.7 and 2.6 times the measured."}, "notes": ["BoltzTraP2 interpolated the bands from 2316 irreducible k-points. The sums over the Fermi surface are at 300 K, without spin–orbit coupling. The plasma frequency is Drude's, unscreened. All electrons are taken to have one mean free path λ, which isn't calculated. Correlations that make electrons heavier are left out."], "values": {"plasma_frequency_eV": 4.91, "rms_fermi_velocity_1e5_m_per_s": 4.25, "resistivity_times_mean_free_path_1e-16_ohm_m2": 9.59, "lowest_plasma_frequency_eV": 4.15, "highest_plasma_frequency_eV": 5.6, "resistivity_times_mean_free_path_along_best_axis_1e-16_ohm_m2": 7.52, "resistivity_times_mean_free_path_along_worst_axis_1e-16_ohm_m2": 13.2}, "structure": {"cell": {"a": 6.6, "b": 9.347, "c": 9.075}, "sites": [["Nb", "2a", 0, 0, 0], ["Nb", "2b", 0.5, 0, 0], ["Nb", "4e", 0.25, 0.25, 0], ["Nb", "4f", 0.25, 0.25, 0.5], ["Nb", "8n", 0, 0.249, 0.2553], ["Nb", "8o", 0.2542, 0, 0.2547], ["Rh", "2c", 0.5, 0, 0.5], ["Pd", "2d", 0, 0, 0.5]], "relaxed_in": "r²SCAN", "starting_structure": "a calculated one from the Alexandria database"}, "ground_state": {"method": "r²SCAN", "program": "dft", "energy_above_hull_meV_per_atom": 28, "magnetic_order": "none"}, "notes_on_the_results": {"notes": ["The plasma frequency is 5.60 eV along a, 4.87 along b and 4.15 along c, with a root mean square of 4.91. On their own k-mesh, these sums have 0.89 states per eV and atom at the Fermi level.", "The resistivity times λ is 7.52 × 10⁻¹⁶ Ω m² along a, 9.60 along b and 13.2 along c, with a harmonic mean of 9.59."]}, "run_times": {"this_property": ["r²SCAN single point with band energies, 12 runs (16 atoms, 180 k-points): from 17 s (bands at 60 k-points) to 81 s (bands at 444 k-points) on 16 vCPUs, summing to 8.5 min.", "BoltzTraP2, band interpolation and Boltzmann transport, 5 runs (16 atoms, 14 bands): from 3 s (140 irreducible k-points) to 31 s (2,316 irreducible k-points) on 4 vCPUs (Intel Xeon), summing to 50 s.", "Together these used 2.3 vCPU-hours."]}}